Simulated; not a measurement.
{"formula": "Ti3Cu5", "space_group": "Fmmm", "property": "orbital make-up of the electronic states", "method": {"name": "r²SCAN, with Löwdin's projections of the states", "program": "our DFT code", "known_error": "In our tests on 61 crystals, our DFT code and VASP agreed within 0.05 eV on a centre and 1 point on a share nine times in ten, but another choice of orbitals often changes a share by 10 to 60% of itself, and typically moves a centre by 0.1 eV, or by 0.3 for an early metal's d and 0.7 for a metal's p."}, "notes": ["Our DFT code projects the states on free atoms' orbitals, made orthogonal by Löwdin's method, and our own script averages over energy, so counts and shares are approximate.", "A shell's centre is the mean energy of the middle 80% of its filled states, over all its element's atoms, and its marks are the means around their 10% and 90% points. Its count includes its share of the bonds, so a formally empty shell has one too.", "Energies are from the Fermi level, and states are counted down to −12 eV, or −17 for Ti 3d. A shell may have gaps between its marks, so its centre is a mean and needn't be a level. Weight in a distant band can pull a mark far out, and the centre too.", "Densities of states are of both spins, and are converged to about 5%, except beside narrow peaks and in dips. Those at the Fermi level are averaged over about 0.1 eV, so beside a steep edge they take in its tail.", "The rest of the states lies in shells that aren't named, such as most elements' outer s, or in no orbital, as between the atoms. Most metals' empty p shells aren't projected on, so their neighbours' counts and shares take in part of that weight.", "The remaining notes are on the crystal's structure and ground state.", "r²SCAN can give a metal moments that are too large, or that the real one lacks, and can choose the wrong order."], "caution": "The crystal's structure or ground state is in some doubt; see the notes after the results.", "values": {"filled_shells": {"Ti 3d": {"electrons_per_atom": 3.0, "centre_eV": -1.79, "lower_mark_eV": -4.5, "upper_mark_eV": -0.2}, "Cu 3d": {"electrons_per_atom": 9.7, "centre_eV": -3.41, "lower_mark_eV": -4.4, "upper_mark_eV": -2.3}}, "states_at_the_fermi_level_per_eV_per_atom": 0.72, "mean_states_per_eV_per_atom_in_ranges_from_the_fermi_level": {"−1.5 to 0 eV": 0.74, "−0.3 to 0 eV": 0.8, "0 to 0.3 eV": 0.64, "0 to 1.5 eV": 0.76}, "shares_at_the_fermi_level_percent": {"Ti 3d": 67, "Cu 3d": 12, "the rest": 20}, "states_at_the_fermi_level_per_eV_per_atom_of_its_element": {"Ti 3d": 1.29, "Cu 3d": 0.14}}, "structure": {"cell": {"a": 5.554, "b": 6.742, "c": 11.563}, "sites": [["Ti", "4a", 0, 0, 0], ["Ti", "8i", 0, 0, 0.2623], ["Cu", "4b", 0, 0, 0.5], ["Cu", "16j", 0.25, 0.25, 0.118]], "relaxed_in": "r²SCAN", "starting_structure": "a calculated one from the Alexandria database"}, "ground_state": {"method": "r²SCAN", "program": "our DFT code", "energy_above_hull_meV_per_atom": 85, "magnetic_order": "ferromagnetic"}, "notes_on_the_results": {"notes": ["Within 1.5 eV of the Fermi level the density of states, per eV and atom and averaged over about 0.1 eV, is highest (0.92) at −0.70 eV. Within 1.5 eV of the Fermi level it is lowest (0.52) at the lower end of that range.", "The remaining notes are on the crystal's structure and ground state.", "Another structure of this formula, one from Alexandria in space group P4/mmm, lies 58 meV per atom below the crystal."]}, "run_times": {"this_property": ["Our DFT code, r²SCAN single point with density of states (8 atoms, 9×9×9 k-mesh, 16×16×16 k-mesh for the density of states, spin-polarised): 2.0 min on 16 vCPUs (Intel Xeon)."]}}